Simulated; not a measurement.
{"formula": "RhPS4", "space_group": "P-1", "property": "infrared spectrum", "method": {"name": "r²SCAN+rVV10, from the harmonic vibrations at Γ and the Born charges, with the response to a field in r²SCAN", "program": "dft", "known_error": "In our tests of r²SCAN on 200 measured infrared and Raman lines of 41 crystals, half of the frequencies were within 1.6% and nine in ten within 7%, soft ones worst, but no intensity was compared with a measurement."}, "notes": ["By symmetry, the optical modes are 18Ag, seen in Raman spectra alone; and 15Au, seen in infrared spectra alone.", "Only a few kinds of bond are examined in naming a mode's motion, so it may also stretch others.", "The lines are at their harmonic, transverse frequencies. Stability away from Γ wasn't calculated. Intensities are areas, averaged over directions and for a mole of the formula as it's written. A relative one has the largest as 100, and is null where symmetry forbids the line. Only the main shares of the kinetic energy are given.", "The remaining notes are on the crystal's structure and ground state.", "The gap in r²SCAN+rVV10 is typically 20 to 30% too narrow, by our tests."], "values": {"infrared_active_lines": 15, "strongest_line_cm-1": 629, "its_intensity_km_per_mol": 823, "total_intensity_km_per_mol": 1476, "highest_polar_longitudinal_frequency_cm-1": 656, "lines": [{"frequency_cm-1": 72, "symmetry": "Ag", "relative_intensity": null, "raman_active": true, "kinetic_energy": "S 68%, Rh 19%"}, {"frequency_cm-1": 91, "symmetry": "Au", "relative_intensity": 0, "raman_active": false, "kinetic_energy": "S 89%", "motion": "turns PS₄ groups"}, {"frequency_cm-1": 121, "symmetry": "Ag", "relative_intensity": null, "raman_active": true, "kinetic_energy": "S 55%, Rh 25%, P 21%", "motion": "shifts PS₄ groups"}, {"frequency_cm-1": 129, "symmetry": "Ag", "relative_intensity": null, "raman_active": true, "kinetic_energy": "S 66%, Rh 31%"}, {"frequency_cm-1": 142, "symmetry": "Au", "relative_intensity": 0, "raman_active": false, "kinetic_energy": "S 97%"}, {"frequency_cm-1": 147, "symmetry": "Ag", "relative_intensity": null, "raman_active": true, "kinetic_energy": "S 87%"}, {"frequency_cm-1": 180, "symmetry": "Ag", "relative_intensity": null, "raman_active": true, "kinetic_energy": "S 43%, P 29%, Rh 28%"}, {"frequency_cm-1": 186, "symmetry": "Ag", "relative_intensity": null, "raman_active": true, "kinetic_energy": "S 61%, P 26%"}, {"frequency_cm-1": 196, "symmetry": "Au", "relative_intensity": 1, "raman_active": false, "kinetic_energy": "S 51%, P 30%, Rh 19%", "motion": "bends PS₄ groups"}, {"frequency_cm-1": 201, "symmetry": "Ag", "relative_intensity": null, "raman_active": true, "kinetic_energy": "S 60%, Rh 37%"}, {"frequency_cm-1": 206, "symmetry": "Au", "relative_intensity": 1, "raman_active": false, "kinetic_energy": "S 75%, Rh 20%", "motion": "stretches Rh–S"}, {"frequency_cm-1": 221, "symmetry": "Ag", "relative_intensity": null, "raman_active": true, "kinetic_energy": "S 50%, Rh 48%", "motion": "stretches Rh–S"}, {"frequency_cm-1": 235, "symmetry": "Ag", "relative_intensity": null, "raman_active": true, "kinetic_energy": "S 75%, Rh 22%", "motion": "bends PS₄ groups"}, {"frequency_cm-1": 237, "symmetry": "Au", "relative_intensity": 8, "raman_active": false, "kinetic_energy": "S 77%, P 22%", "motion": "bends PS₄ groups"}, {"frequency_cm-1": 244, "symmetry": "Au", "relative_intensity": 6, "raman_active": false, "kinetic_energy": "S 50%, Rh 42%", "motion": "stretches Rh–S"}, {"frequency_cm-1": 251, "symmetry": "Au", "relative_intensity": 31, "raman_active": false, "kinetic_energy": "S 79%", "motion": "bends PS₄ groups"}, {"frequency_cm-1": 258, "symmetry": "Ag", "relative_intensity": null, "raman_active": true, "kinetic_energy": "S 58%, Rh 35%"}, {"frequency_cm-1": 263, "symmetry": "Au", "relative_intensity": 0, "raman_active": false, "kinetic_energy": "S 90%", "motion": "stretches Rh–S"}, {"frequency_cm-1": 277, "symmetry": "Au", "relative_intensity": 5, "raman_active": false, "kinetic_energy": "S 64%, Rh 18%, P 17%"}, {"frequency_cm-1": 283, "symmetry": "Ag", "relative_intensity": null, "raman_active": true, "kinetic_energy": "S 95%", "motion": "bends PS₄ groups"}, {"frequency_cm-1": 297, "symmetry": "Ag", "relative_intensity": null, "raman_active": true, "kinetic_energy": "S 78%", "motion": "bends PS₄ groups"}, {"frequency_cm-1": 301, "symmetry": "Au", "relative_intensity": 2, "raman_active": false, "kinetic_energy": "S 59%, Rh 41%", "motion": "stretches Rh–S"}, {"frequency_cm-1": 315, "symmetry": "Ag", "relative_intensity": null, "raman_active": true, "kinetic_energy": "S 79%, Rh 20%", "motion": "stretches Rh–S"}, {"frequency_cm-1": 329, "symmetry": "Ag", "relative_intensity": null, "raman_active": true, "kinetic_energy": "S 99%", "motion": "bends PS₄ groups"}, {"frequency_cm-1": 333, "symmetry": "Au", "relative_intensity": 0, "raman_active": false, "kinetic_energy": "S 95%", "motion": "bends PS₄ groups"}, {"frequency_cm-1": 422, "symmetry": "Ag", "relative_intensity": null, "raman_active": true, "kinetic_energy": "S 97%", "motion": "stretches P–S symmetrically"}, {"frequency_cm-1": 424, "symmetry": "Au", "relative_intensity": 0, "raman_active": false, "kinetic_energy": "S 98%", "motion": "stretches P–S symmetrically"}, {"frequency_cm-1": 492, "symmetry": "Au", "relative_intensity": 6, "raman_active": false, "kinetic_energy": "P 54%, S 45%", "motion": "stretches P–S antisymmetrically"}, {"frequency_cm-1": 497, "symmetry": "Ag", "relative_intensity": null, "raman_active": true, "kinetic_energy": "P 55%, S 44%", "motion": "stretches P–S antisymmetrically"}, {"frequency_cm-1": 543, "symmetry": "Au", "relative_intensity": 17, "raman_active": false, "kinetic_energy": "P 54%, S 46%", "motion": "stretches P–S antisymmetrically"}, {"frequency_cm-1": 544, "symmetry": "Ag", "relative_intensity": null, "raman_active": true, "kinetic_energy": "P 53%, S 46%", "motion": "stretches P–S antisymmetrically"}, {"frequency_cm-1": 629, "symmetry": "Au", "relative_intensity": 100, "raman_active": false, "kinetic_energy": "P 61%, S 38%", "motion": "stretches P–S antisymmetrically"}, {"frequency_cm-1": 636, "symmetry": "Ag", "relative_intensity": null, "raman_active": true, "kinetic_energy": "P 61%, S 39%", "motion": "stretches P–S antisymmetrically"}]}, "structure": {"cell": {"a": 5.853, "b": 6.547, "c": 6.853, "alpha": 94.74, "beta": 100.21, "gamma": 89.03}, "sites": [["Rh", "2i", 0.2281, 0.3879, 0.3859], ["P", "2i", 0.2944, 0.7308, 0.7339], ["S", "2i", 0.0581, 0.7283, 0.912], ["S", "2i", 0.0698, 0.7214, 0.457], ["S", "2i", 0.4329, 0.0853, 0.2534], ["S", "2i", 0.4613, 0.4455, 0.711]], "relaxed_in": "r²SCAN+rVV10", "starting_structure": "a calculated one from the Open Quantum Materials Database"}, "ground_state": {"method": "r²SCAN+rVV10", "program": "dft", "energy_above_hull_meV_per_atom": 81, "magnetic_order": "none"}, "notes_on_the_results": {"notes": ["The Born charges, as means over directions and each element's atoms, are 0.72 for Rh, 2.58 for P and −0.83 for S. A line's dipole needn't follow from the mean Born charges, since their principal values run from −0.40 to 1.32 for Rh, from 0.62 to 5.17 for P and from −2.08 to 0.13 for S.", "The remaining notes are on the crystal's structure and ground state.", "The crystal lies 81 meV per atom above another structure of this formula, one from our own calculations in space group C2/m."]}, "run_times": {"this_property": ["r²SCAN+rVV10 finite-difference Γ-point phonons with their ground state (12 atoms, 90 k-points): 81 s on 16 vCPUs (AMD EPYC).", "r²SCAN DFPT permittivity and Born charges with their ground state (12 atoms, 90 k-points, further k-points of its own for the field's response): 43 s on 16 vCPUs (Intel Xeon).", "Together these used 33 vCPU-minutes."]}}